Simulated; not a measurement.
{"what": "Modifying a surface, as before an etch: added F, on W(110), with half a layer of O in threefold hollows (2×1)", "coverage": "4 F atoms in the cell, which is 3.5 per nm², or 1/4 for each (1×1) cell of the unreconstructed face", "series": "The coverage changes, through 4, 8, 12, 16 and 24 in the cell.", "method": "Plane-wave PAW DFT in our DFT code, with a smooth cutoff centred on 570 eV, a Γ-centred 3×3 mesh, a dipole correction, and Gaussian smearing of 0.2 eV, extrapolated to zero. Slabs and gases were relaxed in r²SCAN+rVV10. RPBE and rev-vdW-DF2 are single points on the r²SCAN+rVV10 structures and lattice, and of those only rev-vdW-DF2 has dispersion. The cell keeps the untreated lattice, so a modified layer can be strained. Energies have no zero-point, thermal or spin–orbit terms, and none is a barrier. Each slab's energy had a search for lower electronic states, spin-polarised ones included. Each gas is the lowest of a few shapes, in each functional's own lowest spin, which needn't be the measured ground state.", "starting_surface": "W₆₄O₈, over 113.1 Å². The slab was cut from the bulk crystal, with 4 atomic layers. The lowest 2 are held at the bulk's places.", "search": "Basin hopping with short anneals, on the learned potentials PET-MAD-XS and PET-MAD-S (1.6), which have no spin, tried 5,737 structures, with the added atoms on the surface, in its bonds and beneath it. The lowest structures with other added elements were also tried here, first on a learned potential. The surface's own atoms could move, but none was added or lost. A structure didn't count if a molecule had come off, if two like added atoms had bonded, if one lay among the held atoms, or if it stood over 6 Å above the starting top. DFT calculated 16 of them and relaxed 8, with PET-MAD-S choosing the optimiser's steps. DFT ranked them without spin, apart from the few that had a search for lower states. The lowest in this cell needn't be the real surface's form, nor one that it can reach.", "known_errors": "This kind's check against measurements passed for structures, and missed for energies and levels. In r²SCAN+rVV10, 25 bond lengths of adatoms on metals, Si and Ge were off by a mean 1.3% (0.03 Å), and the commonest site was right in all 30 layers, though for I on Ni(100) the lowest structure was a rebuilt one, and not the measured overlayer. It overbound H, O, Cl and I on metals by a mean 12% of the bond to the free atom (0.41 eV in 14 cases, against a mark of 8%), and by 28% in the four with a halogen. On those 14, rev-vdW-DF2 erred by 12% and RPBE by 5%. They take the lowest calculated coverage, which can be below the measured one. In r²SCAN+rVV10, eight changes of a work function, ionisation energy or electron affinity were off by a mean 38% (0.51 eV, against a mark of 25%), and 11 of 12 measured signs were right. The largest error was 87% (2.6 eV), for O on diamond, where the search found a rebuilt layer that the real surface needn't have. Against nine measured enthalpies of reactions among main-group gases, the bare electronic energies were off by a mean 2% (0.16 eV) in r²SCAN+rVV10, 8% in RPBE, 5% in rev-vdW-DF2 and 2% in HSE06. Against four of tungsten's fluorides, which also lack spin–orbit coupling, r²SCAN+rVV10 overbound by a mean 7% (0.9 eV). Removal energies haven't been checked against measurements, and aren't etch rates. They can jump by several eV between coverages, with how well the hole heals. Of about 1,600 whose remaining atoms another calculation also reached, a fifth were over 10% lower with the rest in its lowest known form. RPBE's removal energies can be far below the others'. In one test each on Si, TiN and HfO₂, relaxing the slabs in RPBE at its own volume raised them by 1, 5 and 19% (up to 0.65 eV), which closed under a fifth of that difference. A second search, twice as hard and from another seed, ended over 0.05 eV a cell above or below the first in 3 of 78 plain overlayers, and in 33 of 76 rebuilt layers. Those 33 differed by a median 3% of the mean reaction energy (0.04 eV), and four by over 10%. On the same structures and one k-point, VASP differed from our DFT code by a mean 0.7% in both 173 reaction energies (0.01 eV) and 100 removal energies (0.03 eV).", "lowest_structure_in_r²SCAN+rVV10": "The added atoms lie on the surface, and break none of its back bonds.", "reaction_energies_eV (negative is downhill)": [{"reaction": "1/2 F₂(g) → F(surface)", "mean_from_the_starting_surface": {"r²SCAN+rVV10": -4.08, "RPBE": -3.33, "rev-vdW-DF2": -3.76}, "methods_on_its_sign": "they agree"}, {"reaction": "F(g) → F(surface)", "mean_from_the_starting_surface": {"r²SCAN+rVV10": -4.94, "RPBE": -4.3, "rev-vdW-DF2": -4.93}, "methods_on_its_sign": "they agree"}, {"reaction": "HF(g) → F(surface) + 1/2 H₂(g)", "mean_from_the_starting_surface": {"r²SCAN+rVV10": -1.27, "RPBE": -0.63, "rev-vdW-DF2": -1.05}, "methods_on_its_sign": "they agree"}], "taking_off_an_atom": {"about": "The energy to take one atom of the surface into the gas, alone or with ligands from within 5 Å. PET-MAD-S ranked up to 12 unlike atoms that have enough within that reach, mostly with only their own and the nearest others, and DFT relaxed what the easiest of those left behind. That had no further search, so each value is an upper bound on its reaction's energy in this cell. A lone atom was taken from a modified site. Bonds and moves are net changes, since a like atom can drop into the hole. Only these products were tried.", "from_this_surface": [{"leaves_as": "W(g)", "its_unpaired_electrons_in_r²SCAN+rVV10": 6, "energy_eV": {"r²SCAN+rVV10": 9.68, "RPBE": 8.36, "rev-vdW-DF2": 9.85}, "methods_on_the_sign": "they agree", "bonds_cut": {"W–W": 6, "W–O": 1, "W–F": 1}, "net_bonds_gained_by_the_rest": {"W–F": -1}, "atoms_tried": 3, "largest_move_of_the_rest_Å": 0.72}, {"leaves_as": "WO₂F₂(g)", "its_unpaired_electrons_in_r²SCAN+rVV10": 0, "energy_eV": {"r²SCAN+rVV10": 8.07, "RPBE": 4.83, "rev-vdW-DF2": 6.95}, "methods_on_the_sign": "they agree", "bonds_cut": {"W–W": 6, "W–O": 5, "W–F": 5}, "its_ligands": "It had 2 of its 4 ligands, and took 2 from other atoms.", "atoms_tried": 4, "largest_move_of_the_rest_Å": 0.17}, {"leaves_as": "WOF₄(g)", "its_unpaired_electrons_in_r²SCAN+rVV10": 0, "energy_eV": {"r²SCAN+rVV10": 7.44, "RPBE": 3.89, "rev-vdW-DF2": 6.21}, "methods_on_the_sign": "they agree", "bonds_cut": {"W–W": 6, "W–O": 3, "W–F": 12}, "its_ligands": "It had 1 of its 5 ligands, and took 4 from other atoms.", "atoms_tried": 1, "largest_move_of_the_rest_Å": 0.25}], "from_the_starting_surface": [{"leaves_as": "W(g)", "its_unpaired_electrons_in_r²SCAN+rVV10": 6, "energy_eV": {"r²SCAN+rVV10": 9.83, "RPBE": 8.73, "rev-vdW-DF2": 10.1}, "methods_on_the_sign": "they agree", "bonds_cut": {"W–W": 6, "W–O": 1}, "atoms_tried": 2, "largest_move_of_the_rest_Å": 0.37}]}, "the_modified_layer": {"about": "All in r²SCAN+rVV10, as means over each group. For the surface's own atoms, two numbers are the values before and after the modification. Bonds are judged by distance. A back bond joins two of the starting surface's atoms, other than H and terminal groups, and counts as broken once it's 25% longer or another atom has gone into it. ICOHP (more negative for a stronger covalent bond, and not a bond energy) and the bond order ICOBI come from our DFT code's own, still provisional projection, and compare only between bonds of the same elements. Bader's charges are left out where their basins are in doubt. Löwdin's depend on the projection, and show only trends.", "added_atoms": [{"atoms": "4 F, bonded to 3 W", "height_over_those_Å": 1.47, "Bader_charge_e": -0.72, "Löwdin_charge_e": -0.47, "F–W": {"length_Å": 2.259, "range_Å": [2.1, 2.39], "ICOHP_eV": -1.93, "ICOBI": 0.2}}], "lowest_and_highest_added_atom_over_the_starting_top_Å": [0.31, 0.31], "mean_distance_to_the_nearest_like_added_atom_Å": {"F": 5.24}, "the_surface's_atoms": [{"atoms": "12 W, bonded to 1 F of the added atoms", "rise_Å": 0.01, "Bader_charge_e": [0.47, 0.68], "change_of_Löwdin_charge_e": 0.15, "back_bonds_an_atom": {"before": 7.3, "kept": 7.3}, "kept_back_bonds": {"to": "O, W", "length_Å": [2.606, 2.61], "ICOHP_eV": [-2.7, -2.63], "ICOBI": [0.538, 0.523]}}], "broken_back_bonds_in_the_cell": 0}, "levels_eV": {"work_function_before_and_after": {"r²SCAN+rVV10": [5.13, 5.51], "RPBE": [4.84, 5.19], "rev-vdW-DF2": [5.27, 5.62]}, "its_change": {"r²SCAN+rVV10": 0.39, "RPBE": 0.34, "rev-vdW-DF2": 0.35}}, "other_structures": {"others_that_r²SCAN+rVV10_relaxed_to_within_0.01_to_0.2_eV_a_cell": 1}, "structure": {"about": "Relaxed in r²SCAN+rVV10, in Cartesian Å, and without its 32 deepest atoms.", "cell": [[10.951, 0.0, 0.0], [-3.65, 10.325, 0.0], [0.0, 0.0, 27.0]], "added": ["F 7.01 8.76 10.17", "F 8.84 3.60 10.17", "F 4.27 1.01 10.17", "F 2.45 6.18 10.17"], "others": ["O 4.11 8.69 9.86", "O 5.94 3.53 9.86", "O -0.45 6.11 9.86", "O 1.38 0.95 9.86", "O 5.01 6.07 9.86", "O 6.83 0.91 9.86", "O -1.38 8.65 9.86", "O 0.44 3.49 9.86", "W 2.60 7.91 8.70", "W 4.43 2.75 8.70", "W 8.99 5.33 8.70", "W 10.81 0.17 8.70", "W 3.57 5.18 8.69", "W 5.39 0.02 8.69", "W 8.13 7.77 8.69", "W 9.96 2.60 8.69", "W 5.44 7.72 8.69", "W 7.26 2.56 8.69", "W 0.87 5.14 8.69", "W -0.95 10.31 8.69", "W 8.18 0.01 8.68", "W -0.03 7.75 8.68", "W 1.79 2.59 8.68", "W 6.36 5.17 8.68", "W 4.55 6.46 6.51", "W 6.37 1.30 6.51", "W -0.02 3.88 6.51", "W -1.84 9.05 6.51", "W 5.46 3.89 6.49", "W 3.63 9.05 6.49", "W -0.93 6.47 6.49", "W 0.89 1.31 6.49", "W 3.64 1.31 6.48", "W 8.21 3.89 6.48", "W 6.38 9.05 6.48", "W 1.82 6.47 6.48", "W 2.72 3.88 6.45", "W 0.90 9.05 6.45", "W 9.11 1.30 6.45", "W 7.28 6.47 6.45"]}, "second_code": {"method": "r²SCAN+rVV10 single points on the same structures, in our DFT code and in VASP (600 eV), in eV. Both use one k-point, so they compare the codes and aren't converged values.", "1/2 F₂(g) → F(surface)": {"our DFT code": -3.99, "VASP": -4.0}}, "run_times": ["r²SCAN+rVV10 relaxation of the starting surface in our DFT code, with other functionals' single points (72 atoms): 5,032 s on 16 vCPUs (Intel Xeon).", "r²SCAN+rVV10 relaxations of a gas in our DFT code, with other functionals' single points, 7 runs (1 to 6 atoms): 29 to 1,851 s each on 8 vCPUs (AMD EPYC, Intel Xeon).", "relaxations with the treatment undone, on the learned potential PET-MAD-S (1.6): 21 s on 32 vCPUs (AMD EPYC).", "r²SCAN+rVV10 relaxations of the surfaces that products leave behind, in our DFT code, with other functionals' single points, 2 runs (70 to 71 atoms): 1,693 to 4,171 s each on 32 vCPUs (AMD EPYC, AMD EPYC 9755).", "basin hopping on the learned potentials PET-MAD-XS and PET-MAD-S (1.6), 2 runs (76 atoms): 602 to 816 s each on 16 vCPUs (AMD EPYC).", "r²SCAN+rVV10 relaxations of a coverage's candidates in our DFT code, with other functionals' single points (76 atoms): 5,991 s on 32 vCPUs (AMD EPYC 9755).", "relaxations with a learned potential, and not DFT (76 atoms): 1 s on one shared H100.", "single point with r²SCAN+rVV10 in our DFT code, 2 runs (72 to 76 atoms): 366 to 981 s each on 16 vCPUs (AMD EPYC, Intel Xeon)."]}